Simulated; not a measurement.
{"formula": "Mg3Ti3In2", "space_group": "Pm", "property": "magnetic ground state among collinear orders", "method": {"name": "r²SCAN", "program": "dft", "known_error": "On metals with no moment on V to Ni or in an f shell in our tests, it told rightly whether a magnet has a net moment or is an antiferromagnet in 4 of 7, gave moments to 7 of 18 that have no magnetic order, and made weak magnets' moments several times too large. Its competing phases and elements may have used any of our builds. Put on one zero, their energies agreed within 0.13 meV per atom in nine of ten, but about one magnetic run in fifty ended in another state."}, "notes": ["The moments are spins alone, and a site's is that within a sphere whose radius is about 0.4 of its atom's shortest bond.", "A label such as Ti1 counts that element's sites, in the structure's order.", "r²SCAN can give a metal moments that are too large, or that the real one lacks, and can choose the wrong order."], "caution": "Some of these results are doubtful; see the notes after them.", "values": {"magnetic_order": "antiferromagnetic", "kind_of_order_is_decided_in_this_method": false, "net_moment_μB_per_formula_unit": 0.0, "site_moments_μB": {"Ti1": [1.19, -1.19], "Ti2": [1.21, -1.21], "Ti3": [1.14, -1.14], "In1": [0.08, -0.08], "In2": [0.05, -0.05]}, "list_of_orders": [{"order": "parallel spins", "energy_meV_per_magnetic_atom": 0}, {"order": "the ground state's order (spins opposed in none of the Ti1–Ti2 pairs at 2.88 Å, none of the Ti2–Ti3 pairs at 3.00 Å, all at 3.06 Å and none of the Ti1–Ti3 pairs at 4.43 Å)", "energy_meV_per_magnetic_atom": 2.0}, {"order": "spins opposed in none of the Ti1–Ti2 pairs at 2.88 Å, none of the Ti2–Ti3 pairs at 3.00 Å, all at 3.06 Å and all of the Ti1–Ti3 pairs at 4.43 Å", "energy_meV_per_magnetic_atom": 6.0}, {"order": "spins opposed in all of the Ti1–Ti2 pairs at 2.88 Å, all of the Ti2–Ti3 pairs at 3.00 Å, none at 3.06 Å and all of the Ti1–Ti3 pairs at 4.43 Å (0.7 to 1.1 μB on Ti)", "energy_meV_per_magnetic_atom": 108}]}, "structure": {"cell": {"a": 6.058, "b": 4.899, "c": 6.09, "beta": 119.1}, "sites": [["Mg", "1a", 0, 0, 0], ["Mg", "1a", -0.0017, 0, 0.4883], ["Mg", "1b", 0.3287, 0.5, 0.6668], ["Ti", "1a", 0.4886, 0, 0.4753], ["Ti", "1b", 0.349, 0.5, 0.1881], ["Ti", "1b", 0.8231, 0.5, 0.1667], ["In", "1a", 0.4985, 0, 0.9958], ["In", "1b", 0.8291, 0.5, 0.6724]], "relaxed_in": "r²SCAN", "starting_structure": "a calculated one from the Open Quantum Materials Database"}, "ground_state": {"method": "r²SCAN", "program": "dft", "energy_above_hull_meV_per_atom": 51}, "notes_on_the_results": {"notes": ["By their coarse meshes of k-points, the list's energies can be several meV off.", "The magnetic order is undecided, since the lowest states are too close to rank with confidence. One of them has a net moment of 3.8 μB per formula unit, and the values are for another. Spins are parallel out to 2.94 Å, and opposed in all of the Ti2–Ti3 pairs at 3.12 Å and in none of the Ti1–Ti3 pairs at 4.16 Å.", "This is the lowest state found from 24 collinear starts. The list's distances and energies, per Ti, are from rougher runs with fewer k-points, on the structure relaxed from parallel spins. With the two compared states relaxed and with the full k-points, this state lies 2.9 meV per Ti below parallel spins. The list leaves out further states, from +12.2 up."]}}